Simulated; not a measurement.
{"formula": "SrSe", "space_group": "Fm-3m", "property": "relaxed structure and ground state", "method": {"name": "PBEsol", "program": "dft", "in_general": "The crystal is relaxed with density functional theory in a plane-wave PAW code, using PBEsol, a GGA functional, with spin. DFT starts from a learned potential's guess (PET-MAD or PET-OMat) where that lies near the starting structure, and from the starting structure too where the guess goes far. A few collinear magnetic orders are tried wherever a moment survives, and the relaxation keeps the starting symmetry unless such an order lowers it. All this is at 0 K, for perfectly ordered crystals, without zero-point energy, spin–orbit coupling, a Hubbard U or long-range dispersion forces."}, "values": {"volume_Å3_per_atom": 29.76, "density_g_per_cm3": 4.65, "formation_energy_eV_per_atom": -2.079, "band_gap_eV": 2.04, "least_direct_gap_eV": 2.63, "magnetic_order": "none"}, "structure": {"cell": {"a": 6.198}, "sites": [["Sr", "4a", 0, 0, 0], ["Se", "4b", 0.5, 0.5, 0.5]], "relaxed_in": "PBEsol", "starting_structure": "a measured one from the Crystallography Open Database", "before_relaxation": {"space_group": "Fm-3m", "cell": {"a": 6.23}, "sites": [["Sr", "4a", 0, 0, 0], ["Se", "4b", 0.5, 0.5, 0.5]]}}, "measured": ["Measured at an unlisted temperature: a = 6.230 Å (Wyckoff, Crystal Structures, volume 1, 1963; COD 9008729). The relaxed volume is 1.5% smaller."], "notes_on_the_results": {"notes": ["Relaxed SrSe: space group Fm-3m, 2 atoms in the primitive cell, 29.76 Å³ per atom, 4.65 g/cm³", "Neighbours: Sr has 6 Se at 3.10 Å [SrSe₆ octahedron]. Se has 6 Sr at 3.10 Å.", "Formation energy: −2.079 eV per atom, from fcc Sr (space group Fm-3m) and trigonal Se (space group P3_121).", "Magnetism: no moments survive from a start with parallel spins.", "Band gap (PBEsol): 2.04 eV, indirect, from Γ to X. The least direct gap is 2.63 eV, at X."]}, "run_times": {"this_calculation": ["PBEsol single point, 2 runs (2 atoms): 3 s (9×9×9 k-mesh) and 4 s (5×5×5 k-mesh, spin-polarised) on 4 vCPUs (Intel Xeon).", "PBEsol relaxation (2 atoms, 5×5×5 k-mesh, 4 steps): 4 s on 4 vCPUs (Intel Xeon).", "PBEsol single point with band energies, 2 runs (2 atoms, 6×6×6 k-mesh): 1 s (bands at 6 k-points) and 4 s (bands at 46 k-points) on 4 vCPUs.", "Together these used 64 vCPU-seconds."]}}